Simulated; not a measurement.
{"formula": "GeSeS", "space_group": "Pmm2", "property": "orbital make-up of the electronic states", "method": {"name": "r²SCAN+rVV10, with Löwdin's projections of the states", "program": "our DFT code", "known_error": "In our tests on 61 crystals, our DFT code and VASP agreed within 0.05 eV on a centre and 1 point on a share nine times in ten, but another choice of orbitals often changes a share by 10 to 60% of itself, and typically moves a centre by 0.1 eV, or by 0.3 for an early metal's d and 0.7 for a metal's p."}, "notes": ["Our DFT code projects the states on free atoms' orbitals, made orthogonal by Löwdin's method, and our own script averages over energy, so counts and shares are approximate.", "A shell's centre is the mean energy of the middle 80% of its filled states, over all its element's atoms, and its marks are the means around their 10% and 90% points. Its count includes its share of the bonds, so a formally empty shell has one too.", "Energies are from the valence-band top, and states are counted down to −17 eV. A shell may have gaps between its marks, so its centre is a mean and needn't be a level. Weight in a distant band can pull a mark far out, and the centre too.", "The shares of the highest filled and the lowest empty state are means over any states that are degenerate with them. Those within 0.3 eV can differ, since a flatter band nearby can outweigh that state.", "The rest of the states lies in shells that aren't named, such as most elements' outer s, or in no orbital, as between the atoms.", "These states are calculated without spin–orbit coupling, which would split Se 4p."], "caution": "The crystal's structure or ground state is in some doubt; see the notes after the results.", "values": {"filled_shells": {"Ge 4s": {"electrons_per_atom": 1.2, "centre_eV": -10.79, "lower_mark_eV": -15.5, "upper_mark_eV": -7.3}, "Ge 4p": {"electrons_per_atom": 2.2, "centre_eV": null, "lower_mark_eV": null, "upper_mark_eV": -3.5}, "Se 4p": {"electrons_per_atom": 4.3, "centre_eV": -3.24, "lower_mark_eV": -6.8, "upper_mark_eV": -0.9}, "S 3p": {"electrons_per_atom": 4.5, "centre_eV": -3.61, "lower_mark_eV": -7.2, "upper_mark_eV": -1.5}}, "shares_within_0.3_eV_of_the_valence_band_top_percent": {"Se 4p": 95, "S 3p": 2, "Ge 4p": 1, "the rest": 2}, "shares_within_0.3_eV_of_the_conduction_band_bottom_percent": {"Ge 4s": 34, "S 3p": 28, "Se 4p": 22, "Ge 4p": 5, "the rest": 11}, "shares_of_the_highest_filled_state_percent": {"Se 4p": 99, "the rest": 1}, "shares_of_the_lowest_empty_state_percent": {"Ge 4s": 37, "S 3p": 31, "Se 4p": 14, "Ge 4p": 6, "the rest": 13}}, "structure": {"cell": {"a": 3.516, "b": 3.622, "c": 5.722}, "sites": [["Ge", "1a", 0, 0, 0], ["Se", "1b", 0, 0.5, 0.265], ["S", "1c", 0.5, 0, 0.7539]], "relaxed_in": "r²SCAN+rVV10", "starting_structure": "a calculated one from the Alexandria database"}, "ground_state": {"method": "r²SCAN+rVV10", "program": "our DFT code", "energy_above_hull_meV_per_atom": 50, "magnetic_order": "none"}, "notes_on_the_results": {"notes": ["Part of Ge 4p lies far down, among the s bands, which pull its lower mark down to −14.1 eV, and can pull its centre too, which comes out at −6.83 eV, so neither is given as a value.", "The remaining notes are on the crystal's structure and ground state.", "The crystal's relaxation began in space group P1 with 3 atoms in the primitive cell, and ended within 0.03 Å of the higher symmetry of space group Pmm2.", "In r²SCAN+rVV10, a gap as narrow as this crystal's is often half the real one, or less."]}, "run_times": {"this_property": ["Our DFT code, r²SCAN+rVV10 single point with density of states (3 atoms, 320 k-points, 2,400-point k-mesh for the density of states): 17 s on 16 vCPUs (AMD EPYC)."]}}